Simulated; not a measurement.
{"formula": "Bi2Se2S", "space_group": "R3m", "property": "point defect", "of": {"defect": "Pb on Bi's site", "site": ["Bi", "3a", 0, 0, 0.1981]}, "method": {"name": "DD-RSH-CAM supercell at one k-point, with the atoms held where r²SCAN+rVV10 left them after a search in PBEsol, and corrected for its size", "program": "VASP 6.6.1, with our DFT code for the band gap and the permittivities, and pydefect 0.10.1 for the correction", "known_error": "Four deep acceptors' levels were 0.4 to 1.2 eV deeper than measured."}, "notes": ["Spin–orbit coupling is left out, and could move a level in the 6p shell of Pb by half an eV or more, though hardly one in its 6s shell.", "Only the nearest neighbours are listed, so longer bonds may be left out.", "The remaining notes are on the crystal's structure and ground state.", "The ground state's two gaps alone don't show whether spin–orbit coupling has inverted the bands.", "Without spin–orbit coupling, the gap in r²SCAN+rVV10 of a compound of Pb, Bi or Po can be far wider than the real one, as it is in PbTe and Bi₂Te₃.", "With spin–orbit coupling a gap in r²SCAN+rVV10 is usually too narrow, unless the bands are inverted, so it needn't be nearer the real one than the gap without."], "caution": "Some of these results are doubtful; see the notes after them.", "structure": {"cell": {"a": 4.104, "c": 28.899}, "sites": [["Bi", "3a", 0, 0, 0], ["Bi", "3a", 0, 0, 0.1981], ["Se", "3a", 0, 0, 0.3876], ["Se", "3a", 0, 0, 0.5985], ["S", "3a", 0, 0, 0.8168]], "relaxed_in": "r²SCAN+rVV10", "starting_structure": "a calculated one from the Open Quantum Materials Database"}, "values": {"host_band_gap_eV": 1.03}, "ground_state": {"method": "r²SCAN+rVV10", "program": "our DFT code", "energy_above_hull_meV_per_atom": 23, "magnetic_order": "none"}, "notes_on_the_results": {"notes": ["Charges from +1 to −1 were calculated, in a supercell of 50 atoms whose images lie 10.9 Å apart. There, at one mean-value k-point, away from Γ, VASP relaxed ten defect structures with PBEsol, and then, with r²SCAN+rVV10, the best at each charge that the defect held. A relaxation stops, often at its first step in the second functional, once it is predicted to gain under 4 meV more in the first or 8 meV in the second, and that gain is counted. One that runs out of steps may have up to 50 meV left. The size correction (after Kumagai and Oba) uses a static permittivity of 13 to 83 by axis. Of two sites it is on the one that is lowest at a charge of −1, by 0.07 eV in PBEsol. Its other charges were started only there, and on another site its levels may differ.", "VASP then ran DD-RSH-CAM on three of the defect's structures and on the perfect cell, with the atoms held. Those are the states that were stable in r²SCAN or might become so, and the hybrid hasn't tested any other charge. The valence-band top is the perfect cell's highest level, moved by r²SCAN's step from its k-point to the true top, and the gap of 1.0 eV is DD-RSH-CAM's by our DFT code. These values leave out spin–orbit coupling, which narrows the ground state's gap by 0.65 eV. DD-RSH-CAM's share of exact exchange falls from 100% at short range to 7% at long range, which is the inverse of the crystal's electronic permittivity, and is half way between at 0.4 Å.", "A carrier is widely spread in the hybrid. In so small a cell its exchange with itself and the size correction then make its level too deep, so that isn't settled.", "A charge of +1 isn't counted, since its last carriers are probably the band's own, which only so small a cell holds near the defect.", "As the Fermi level rises through the gap, the defect's charge seems to go from +1 to −1. (+1/−1) isn't settled, and came out 0.08 eV above the valence-band top and 0.95 eV below the conduction-band bottom. It takes more than one electron at once, but there the charge 0 lies 0.01 eV higher, so near that a negative U isn't shown.", "Counting from the valence-band top, the study from r²SCAN+rVV10's energies, in HSE06's gap of 1.1 eV, has (0/−1) shallow, under 0.01 eV from the valence-band top by a hydrogen-like model.", "At a charge of −1, it has 3 S at 2.86 Å and 3 Se at 3.15 Å, where Bi had 3 S at 2.75 Å and 3 Se at 3.06 Å. At a charge of +1, it has 3 S at 2.72 Å and 3 Se at 3.04 to 3.07 Å, where Bi had 3 S at 2.75 Å and 3 Se at 3.06 Å.", "At a charge of +1 a carrier has a wide orbital, which in so small a cell gains up to 0.12 eV too much by exchange with itself, so it may be bound that much less.", "The remaining notes are on the crystal's structure and ground state.", "The crystal lies 23 meV per atom above another structure of this formula, one built by analogy with a form of Bi₂Te₂S, in space group R-3m."]}, "run_times": {"this_property": ["Our DFT code, r²SCAN DFPT permittivity and Born charges with their ground state (5 atoms, 200 k-points, 675-point k-mesh for the density and further k-points of its own for the field's response): 57 s on 16 vCPUs (AMD EPYC).", "Our DFT code, RPA@r²SCAN dielectric matrix at one q-point with its ground state (5 atoms, 4 k-points, 1,261 empty bands, 150 eV screening cutoff): 10 s on 16 vCPUs (AMD EPYC).", "Our DFT code, DD-RSH-CAM single point (5 atoms, 121 k-points): 48 s on 16 vCPUs (AMD EPYC).", "Our DFT code, DD-RSH-CAM's screened stand-in single point with band energies (5 atoms, 121 k-points, bands at 5 k-points): 93 s on 16 vCPUs (AMD EPYC).", "Our DFT code, r²SCAN single point, 2 runs (5 atoms): 7 s (100 k-points) and 9 s (338 k-points) on 4 vCPUs (AMD EPYC).", "Our DFT code, r²SCAN single point with band energies, 2 runs (5 atoms, 200 k-points): 10 s (bands at 7 k-points) and 19 s (bands at 104 k-points) on 4 vCPUs (AMD EPYC).", "Our DFT code, HSE06 single point with band energies (5 atoms, 121 k-points, bands at 5 k-points): 90 s on 16 vCPUs (AMD EPYC).", "Our DFT code, r²SCAN single point with band energies (5 atoms, 144 k-points, bands at 4 k-points): 7 s on 4 vCPUs (AMD EPYC).", "Our DFT code, r²SCAN DFPT Γ-point phonons, permittivity and Born charges with their ground state (5 atoms, 200 k-points, 675-point k-mesh for the density and further k-points of its own for the field's response): 69 s on 16 vCPUs (AMD EPYC).", "pydefect, finite-size charge corrections, 11 runs: 2 to 3 s each on 4 vCPUs, summing to 26 s.", "Its runs, timed or not, include those on the perfect crystal, and the semilocal search for the defect's structures."]}}